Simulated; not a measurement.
{"formula": "K3Bi2PuSe6", "space_group": "C2/m", "property": "refractive index and optical absorption", "method": {"name": "r²SCAN+rVV10 by independent particles, moved to HSE06's gap, without excitons, local fields, phonons or spin–orbit coupling", "program": "dft", "known_error": "In our test on PbTe, whose gap spin–orbit coupling nearly closes, this method falsely made it a solar cell of 28% efficiency."}, "notes": ["Spin–orbit coupling, which is left out, splits a partly filled f shell, and may change the gap and this spectrum markedly.", "The onsets share the error of HSE06's gap. We have no test on such magnets, and in our tests on four magnetic dioxides of actinides HSE06 missed the measured gap by 0.3 eV on average.", "Coordinates of k are in the reciprocal axes of the conventional cell.", "The remaining notes are on the crystal's structure and ground state.", "A partly filled 5f shell has several states in r²SCAN, and a calculation can end in one that is up to 0.1 eV per atom above the lowest, with another gap and another ranking of the magnetic orders.", "r²SCAN puts the filled 5f levels of plutonium too high and the empty ones too low, so the real gap may be much wider than r²SCAN's.", "The ground state's two gaps alone don't show whether spin–orbit coupling has inverted the bands.", "With spin–orbit coupling a gap in r²SCAN+rVV10 is usually too narrow, unless the bands are inverted, so it needn't be nearer the real one than the gap without.", "r²SCAN+rVV10 can choose the wrong magnetic order, or give one to a crystal that really has none."], "caution": "Some of these results are doubtful; see the notes after them.", "structure": {"cell": {"a": 7.415, "b": 12.823, "c": 7.973, "beta": 108.12}, "sites": [["K", "2a", 0, 0, 0], ["K", "4g", 0, 0.3314, 0], ["Bi", "4h", 0, 0.1665, 0.5], ["Pu", "2d", 0, 0.5, 0.5], ["Se", "4i", 0.239, 0, 0.7158], ["Se", "8j", 0.2371, 0.3342, 0.7131]], "relaxed_in": "r²SCAN+rVV10", "starting_structure": "a calculated one from the Alexandria database"}, "values": {"refractive_index_at_long_wavelengths": 2.49, "electronic_permittivity": 6.22, "refractive_index_at_589_nm": 2.65, "refractive_index_at_589_nm_by_polarisation": {"perpendicular to the ab plane": 2.48, "along a": 2.73, "along b": 2.74}, "birefringence_at_long_wavelengths": 0.204, "birefringence_at_589_nm": 0.262, "abbe_number": null, "onset_of_direct_absorption_at_1_per_μm_eV": 3.38, "onset_above_band_gap_eV": 1.0, "onset_of_direct_absorption_at_10_per_μm_eV": 3.97, "direct_absorption_at_589_nm_per_μm": 0, "efficiency_of_an_ideal_solar_cell_0.5_μm_thick_by_direct_absorption_percent": 3.8}, "ground_state": {"method": "r²SCAN+rVV10", "program": "dft", "energy_above_hull_meV_per_atom": 0, "magnetic_order": "ferromagnetic", "kind_of_order_is_decided_in_this_method": false}, "notes_on_the_results": {"notes": ["Spin–orbit coupling takes much of r²SCAN+rVV10's gap, so this spectrum, which lacks it, may be far from the real one.", "Every transition is moved up by 1.45 eV, which makes the least direct gap 2.49 eV, as in HSE06. The band gap in HSE06 is 2.38 eV, and without phonons nothing is absorbed between the two.", "The transition across r²SCAN+rVV10's least direct gap, at the zone-boundary point k = (0.5, 0.5, −0.5), is forbidden or nearly so: its Kane energy 2|p|²/m is under 0.01 eV. The first transition at that point whose mean Kane energy is 1 eV or more lies 1.09 eV higher.", "Direct absorption that is under 1 per μm, but can still matter in a thick piece, begins at the least direct gap of 2.49 eV.", "Some polarisation reaches 1 per μm at 2.75 eV, but from 2.83 to 3.28 eV none does, and only at 3.62 eV do they all. The first polarisation lies along b and the last along c, 90° apart. In between, the strongest absorption falls back to 0.08 per μm, at 3.12 eV.", "Up to 9 eV, the mean ε₂, smoothed by 0.1 eV, has a peak of 17 at 5.0 eV.", "The mean index rises by 0.1333 from 656 to 486 nm, for an Abbe number of 12.4, which doesn't count, since the crystal absorbs at or near those wavelengths.", "Sunlight (AM1.5G) offers 7.8 mA/cm² above the band gap of 2.38 eV, of which a film 500 nm thick on a mirror, with no reflection at its front, absorbs 2.0 by direct transitions. With only the radiative loss of a perfect absorber with that gap, a film's efficiency would be 3.8%. That is as uncertain as the absorption near the edge.", "The shift exceeds the gap that it corrects, so the strength of the absorption near the edge is uncertain. Where that absorption is strong, the index is uncertain too, even at long wavelengths. In a magnet one shift for all transitions is crude, and those within an ion's own shell, which colour many such crystals, are missing. With Bi and Pu, spin–orbit coupling could lower the edge by anything from almost nothing to about 1.2 eV, and no value from this spectrum is corrected for that. If p, d or f levels of Bi and Pu form a band edge, spin–orbit coupling mixes them, which can brighten a weak or forbidden transition, though not one that parity forbids, and can shrink the spread between polarisations. r²SCAN+rVV10 misplaces the f levels of Pu, so the transitions from or to them are unreliable.", "A weaker band lies below the main absorption, and the onset at 1 per μm may be either's.", "The remaining notes are on the crystal's structure and ground state.", "The ground state's moments on plutonium are the spins alone, without the orbital moments that spin–orbit coupling brings. The real moments on plutonium, and their order, may be quite different, or they may vanish.", "The magnetic order is undecided, since the states that were compared may fill their orbitals differently."]}, "run_times": {"this_property": ["HSE06 single point with band energies, 2 runs (12 atoms, 3×3×3 k-mesh, bands at 7 k-points, spin-polarised): 9.4 to 11 min each on 16 vCPUs (Intel Xeon).", "PBEsol+U single point, 3 runs (12 atoms, 8 k-points, spin-polarised): 22 s to 2.1 min each on 4 vCPUs (Intel Xeon), summing to 3.4 min.", "PBEsol+U search for the lowest filling of the orbitals (12 atoms, 8 k-points, spin-polarised, light settings): 4.6 min on 4 vCPUs (Intel Xeon).", "r²SCAN+rVV10 single point with independent-particle optics, 2 runs (12 atoms, 5×5×5 k-mesh, spin-polarised): 2.1 min (1 k-point for the optics, 32 empty bands) and 8.1 min (76 empty bands, k·p interpolation between the k-points) on 16 vCPUs (AMD EPYC).", "Together these used 8.6 vCPU-hours."]}}